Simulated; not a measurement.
{"material": "amorphous B₂O₃ on monolayer MoS₂", "family": "amorphous insulators on monolayer channels", "design": {"channel": "MoS2", "host": "B", "guest": null, "share": 0.4, "nitrogen": 0}, "what": "one periodic stack of amorphous B₂O₃ and monolayer MoS₂, with two interfaces", "formula": "Mo12B58H8O91S24", "method": "A stack is periodic, with one perfect trigonal prismatic sheet of 12 formula units between the two faces of a film of the insulator. The film was melted and quenched alone by the learned potential PET-MAD, with every mass set to 25 u, and four hydrogens on each face, which extra anions balance (two H₂O in an oxide). Restraints kept it within 21 Å, the anions apart, and each hydrogen on an anion near its face. That potential, with D3's dispersion, laid the sheet on the film and set the stack's height. Then r²SCAN+rVV10 relaxed its atoms for up to about eight steps at Γ, and r²SCAN at one other k-point lined up the sheet and the film's middle by the potentials at their atoms. The insulator's edges are medians over 6 cells of the glass alone, which PET-MAD quenched and r²SCAN relaxed. They are from PBE0 with 1/ε∞ of exact exchange, in one snapshot of PET-MAD's zero-point and 300 K vibrations. The sheet is cut from the 2H crystal, as r²SCAN+rVV10 relaxes that. Its edges are the free sheet's in HSE06, each moved as spin–orbit coupling moves r²SCAN's. The code is our DFT code, but for the crystal, the spin–orbit shifts and the glass's ε∞, which are VASP's. VASP is version 6.6.1, in our patched build r9 for the channel, and its unpatched build for the permittivity. Stacks and cells of the glass are tested by their structures, with limits of our own, and those that fail are left out of the means. A stack fails if its film flew apart in the melt, if its film is polarised, if it holds a molecule of N₂, or if it partly crystallised. A cell of the glass fails for either of the last two reasons, and also counts as partly crystallised if neighbouring cations' bond-order vectors q₆ overlap by over 0.5 on average. One with a bond between two anions is also run in r²SCAN on 2×2×2 k-points, and fails unless it has a gap of at least 0.5 eV there. Any that fail several tests are counted under only one. The method's own check against measurements was made without these tests. A film counts as polarised if its ions' formal charges, such as −2 for O, add up to a dipole of over 15 e Å, or if its potential varies by over 1 eV with depth. That potential is r²SCAN's at the atoms, less the bulk glass's, averaged over each of six layers 3 Å deep, and without the part that the two surfaces share in the median of this design's films. In 2 of the 6 cells of the glass that count, the relaxation stopped with a force of over 0.1 eV/Å left. The largest is 0.24 eV/Å. In 1 of the 6 cells of the glass that count, the conduction edge passes over a different number of empty levels in the snapshot than at rest, so its shift with the vibrations is partly a change of level.", "check_against_measurements": {"summary": "This method failed its check, against 20 barriers for holes by photoemission on MoS₂ and WS₂ of one or more layers. A change of insulator was 1.31 eV off (root mean square), where 0.5 was allowed and predicting no change gives 1.28. The values were 1.0 eV off, and the worst, one each of TiO₂ and ZnO, 2.5 eV. Three changes of channel on silica were 0.95 eV off, against 0.57. Six conduction edges by internal photoemission were from 0.4 eV too low to 1.4 eV too high. These figures are from before hydrogen was tethered to the anions in the melt. The channel's gap, which the barrier for electrons subtracts, is unchecked, as are the density, the permittivity and the bonds.", "properties": {}}, "caveats": ["A stack has a gap if r²SCAN gives it over 0.3 eV at its one k-point. The others are averaged in, and the mean is unsound if they are the majority.", "By our own rule, a cell is partly crystallised if its cations' strongest Bragg peak is over half a perfect crystal's. Glassy ones have 0.15 to 0.4 of it, and some lie between.", "The hybrid's gaps of these glasses can miss those of real films by about 2 eV either way. Silica's is 9.9 eV against a measured 8.9 (Afanas'ev and Stesmans, 2000).", "The quick quench leaves defects in some films, such as molecules of water, or silicon with under four anions."], "caution": "Some of these results are doubtful; see the notes after them.", "this_stack": {"electron_barrier_ev": 3.588, "hole_barrier_ev": 4.707, "r2scan_gap_at_one_k_point_ev": 2.13}, "mean_of_all_stacks": {"electron_barrier_ev": 3.7, "hole_barrier_ev": 4.595, "percent_with_a_gap": 100.0}, "stacks_in_the_mean": "9 of 16", "partly_crystallised": false, "strongest_bragg_peak_of_the_cations": 0.125, "closest_pair_across_without_hydrogen": {"atoms": "S–B", "angstrom": 3.08}, "hydrogens_on_no_anion": 0, "oxygens_with_two_or_more_hydrogens": 1, "quench_ps": 14.7, "structure_from_learned_potential": {"lattice_angstrom": [[11.0, 0.0, 0.0], [-5.5, 9.526, 0.0], [0.0, 0.0, 28.941]], "sites_fractional": [["Mo", 0.1714, 0.6674, 0.0511], ["S", 0.8386, 0.3344, 0.9978], ["S", 0.8372, 0.3333, 0.1052], ["Mo", 0.3378, 0.0014, 0.0506], ["S", 0.0039, 0.6661, 0.998], ["S", 0.0054, 0.6685, 0.1049], ["Mo", 0.1703, 0.1676, 0.051], ["S", 0.8377, 0.8347, 0.9973], ["S", 0.8374, 0.8346, 0.1047], ["Mo", 0.3372, 0.501, 0.0509], ["S", 0.004, 0.1679, 0.9974], ["S", 0.0039, 0.167, 0.1051], ["Mo", 0.5035, 0.834, 0.0504], ["S", 0.1704, 0.5003, 0.9975], ["S", 0.1715, 0.5015, 0.105], ["Mo", 0.5036, 0.3336, 0.0509], ["S", 0.1712, 0.0021, 0.9971], ["S", 0.1726, 0.0024, 0.1044], ["Mo", 0.6703, 0.6678, 0.0509], ["S", 0.3364, 0.3337, 0.9974], ["S", 0.3369, 0.3344, 0.1045], ["Mo", 0.8376, 0.0013, 0.051], ["S", 0.5035, 0.667, 0.9969], ["S", 0.5034, 0.6687, 0.1043], ["Mo", 0.6708, 0.1674, 0.0509], ["S", 0.3366, 0.8341, 0.9969], ["S", 0.338, 0.8351, 0.1044], ["Mo", 0.8377, 0.5, 0.0517], ["S", 0.5047, 0.1679, 0.9971], ["S", 0.504, 0.1674, 0.1046], ["Mo", 0.005, 0.835, 0.051], ["S", 0.6717, 0.5008, 0.9975], ["S", 0.6701, 0.5011, 0.1048], ["Mo", 0.0043, 0.3337, 0.0515], ["S", 0.6714, 0.0015, 0.997], ["S", 0.6694, 0.9999, 0.1039], ["O", 0.1977, 0.078, 0.4652], ["B", 0.1276, 0.0633, 0.3145], ["B", 0.9239, 0.75, 0.8835], ["O", 0.0617, 0.1395, 0.3126], ["B", 0.5933, 0.0579, 0.5097], ["B", 0.6195, 0.4905, 0.7718], ["O", 0.1884, 0.5594, 0.6499], ["O", 0.0166, 0.8103, 0.7851], ["O", 0.7192, 0.4351, 0.4962], ["B", 0.0202, 0.2428, 0.5719], ["B", 0.3938, 0.821, 0.3119], ["B", 0.5039, 0.5431, 0.6812], ["B", 0.8318, 0.562, 0.8233], ["O", 0.9575, 0.2289, 0.6935], ["B", 0.4663, 0.5693, 0.803], ["B", 0.5302, 0.4716, 0.214], ["O", 0.4252, 0.1548, 0.8836], ["O", 0.3888, 0.3732, 0.2122], ["B", 0.9356, 0.0832, 0.8111], ["O", 0.1903, 0.1452, 0.2153], ["B", 0.071, 0.9877, 0.4836], ["O", 0.2548, 0.3096, 0.4437], ["B", 0.5942, 0.6328, 0.4525], ["B", 0.5608, 0.7293, 0.3117], ["O", 0.6214, 0.4264, 0.2238], ["O", 0.1491, 0.027, 0.8253], ["B", 0.2364, 0.5729, 0.337], ["B", 0.6904, 0.4836, 0.5979], ["O", 0.4629, 0.9511, 0.5195], ["O", 0.2516, 0.2227, 0.878], ["O", 0.639, 0.6577, 0.683], ["O", 0.9586, 0.1359, 0.6023], ["O", 0.095, 0.6147, 0.587], ["O", 0.4257, 0.5134, 0.8459], ["O", 0.7664, 0.0408, 0.6539], ["O", 0.8863, 0.6198, 0.8658], ["O", 0.1621, 0.3269, 0.5729], ["B", 0.5737, 0.3677, 0.6973], ["O", 0.8517, 0.3301, 0.4775], ["O", 0.6934, 0.854, 0.2112], ["O", 0.8744, 0.0206, 0.2602], ["B", 0.999, 0.8524, 0.558], ["B", 0.7562, 0.6659, 0.6642], ["B", 0.9857, 0.8363, 0.641], ["O", 0.9987, 0.2714, 0.2643], ["O", 0.9432, 0.8604, 0.5995], ["O", 0.4836, 0.3882, 0.9003], ["O", 0.1754, 0.4244, 0.7138], ["B", 0.9434, 0.2966, 0.4965], ["O", 0.9372, 0.2712, 0.5431], ["B", 0.9569, 0.7719, 0.2081], ["O", 0.3856, 0.9407, 0.3141], ["B", 0.0366, 0.9396, 0.7984], ["B", 0.7217, 0.0473, 0.7731], ["B", 0.355, 0.8737, 0.5479], ["B", 0.5757, 0.8196, 0.8099], ["O", 0.1333, 0.4484, 0.3201], ["B", 0.339, 0.1459, 0.3665], ["O", 0.632, 0.7047, 0.2781], ["O", 0.3964, 0.5682, 0.6765], ["O", 0.5343, 0.107, 0.6133], ["B", 0.657, 0.5045, 0.5142], ["O", 0.7152, 0.3037, 0.8884], ["B", 0.9767, 0.1457, 0.2787], ["B", 0.1955, 0.5875, 0.6041], ["O", 0.7212, 0.7482, 0.4412], ["B", 0.1067, 0.4043, 0.2753], ["O", 0.6474, 0.3435, 0.5969], ["O", 0.3701, 0.2039, 0.4089], ["B", 0.2212, 0.9056, 0.6799], ["B", 0.8185, 0.8462, 0.4697], ["O", 0.1927, 0.4889, 0.2413], ["B", 0.7282, 0.3167, 0.4937], ["O", 0.9595, 0.3994, 0.7427], ["B", 0.8184, 0.0469, 0.6106], ["B", 0.705, 0.7544, 0.872], ["O", 0.6708, 0.5436, 0.5598], ["O", 0.5202, 0.828, 0.3048], ["O", 0.7097, 0.5558, 0.8084], ["B", 0.9673, 0.5166, 0.7608], ["O", 0.2862, 0.5747, 0.5741], ["O", 0.9371, 0.9747, 0.7871], ["O", 0.4126, 0.1693, 0.2253], ["B", 0.1833, 0.3497, 0.4724], ["O", 0.0484, 0.9036, 0.2013], ["O", 0.6977, 0.0258, 0.5018], ["B", 0.1481, 0.1356, 0.849], ["O", 0.8696, 0.648, 0.2118], ["B", 0.1222, 0.0122, 0.2327], ["B", 0.7104, 0.2682, 0.2934], ["O", 0.7539, 0.0931, 0.2096], ["B", 0.6345, 0.7245, 0.2312], ["O", 0.7264, 0.9632, 0.5777], ["B", 0.2553, 0.5143, 0.6796], ["O", 0.994, 0.7278, 0.5475], ["B", 0.5086, 0.5102, 0.8806], ["O", 0.7492, 0.5601, 0.637], ["O", 0.041, 0.2888, 0.4688], ["B", 0.4204, 0.9835, 0.6264], ["O", 0.301, 0.5722, 0.3775], ["O", 0.5, 0.4994, 0.7704], ["O", 0.0476, 0.6447, 0.7403], ["O", 0.1208, 0.9797, 0.2777], ["O", 0.6242, 0.6314, 0.8955], ["O", 0.2715, 0.6968, 0.3156], ["O", 0.0462, 0.8251, 0.9068], ["O", 0.6564, 0.8263, 0.8471], ["B", 0.7357, 0.952, 0.5309], ["O", 0.5897, 0.2673, 0.6757], ["O", 0.1251, 0.8784, 0.6454], ["O", 0.4487, 0.17, 0.3378], ["O", 0.2587, 0.4561, 0.5034], ["O", 0.8875, 0.7751, 0.6755], ["O", 0.8475, 0.8161, 0.8766], ["O", 0.1832, 0.8866, 0.7253], ["O", 0.0629, 0.9671, 0.5304], ["O", 0.5725, 0.6091, 0.2034], ["O", 0.3628, 0.8754, 0.5956], ["O", 0.4746, 0.6056, 0.4302], ["O", 0.7289, 0.0848, 0.7285], ["B", 0.0805, 0.7796, 0.75], ["O", 0.8073, 0.3887, 0.293], ["B", 0.4778, 0.0803, 0.315], ["O", 0.8921, 0.4989, 0.8002], ["O", 0.5824, 0.5434, 0.4867], ["O", 0.3596, 0.9668, 0.669], ["B", 0.1068, 0.7087, 0.5541], ["B", 0.0305, 0.3536, 0.7163], ["B", 0.3857, 0.252, 0.8868], ["B", 0.2368, 0.4533, 0.5494], ["B", 0.7722, 0.9897, 0.2276], ["O", 0.0383, 0.1602, 0.8427], ["B", 0.4382, 0.6149, 0.3864], ["B", 0.2691, 0.1953, 0.4392], ["O", 0.6133, 0.1893, 0.5036], ["O", 0.5968, 0.9383, 0.7884], ["O", 0.7821, 0.8681, 0.5134], ["O", 0.2265, 0.7878, 0.5288], ["B", 0.3344, 0.2315, 0.2178], ["O", 0.5364, 0.6567, 0.3517], ["O", 0.4778, 0.6943, 0.791], ["O", 0.4844, 0.4093, 0.6796], ["O", 0.2019, 0.0722, 0.3528], ["B", 0.5896, 0.2406, 0.6296], ["O", 0.9554, 0.919, 0.4557], ["O", 0.8345, 0.1156, 0.8027], ["O", 0.6462, 0.4205, 0.7383], ["B", 0.8207, 0.1217, 0.6925], ["O", 0.6084, 0.136, 0.2937], ["H", 0.5118, 0.2413, 0.2263], ["H", 0.6811, 0.0585, 0.1865], ["H", 0.1781, 0.4408, 0.2123], ["H", 0.7208, 0.4999, 0.2242], ["H", 0.7864, 0.2973, 0.871], ["H", 0.7574, 0.4003, 0.8981], ["H", 0.5267, 0.1966, 0.8869], ["H", 0.1044, 0.7828, 0.9066]]}, "structure_after_r2scan": {"lattice_angstrom": [[11.0, 0.0, 0.0], [-5.5, 9.526, 0.0], [0.0, 0.0, 28.941]], "sites_fractional": [["Mo", 0.1233, 0.6438, 0.0533], ["S", 0.7897, 0.3103, 0.9992], ["S", 0.79, 0.3096, 0.1074], ["Mo", 0.2898, 0.9774, 0.0531], ["S", 0.9557, 0.642, 0.9995], ["S", 0.9571, 0.6445, 0.1073], ["Mo", 0.1232, 0.1443, 0.0529], ["S", 0.7901, 0.8103, 0.9988], ["S", 0.7909, 0.8102, 0.1066], ["Mo", 0.2906, 0.4773, 0.053], ["S", 0.9564, 0.1438, 0.9989], ["S", 0.9565, 0.1431, 0.1072], ["Mo", 0.4564, 0.81, 0.0529], ["S", 0.1232, 0.477, 0.9993], ["S", 0.1233, 0.4766, 0.1069], ["Mo", 0.4567, 0.3105, 0.0532], ["S", 0.1239, 0.9785, 0.999], ["S", 0.1227, 0.9776, 0.1065], ["Mo", 0.6236, 0.6438, 0.053], ["S", 0.2904, 0.3108, 0.999], ["S", 0.2894, 0.3104, 0.1069], ["Mo", 0.7902, 0.9768, 0.0529], ["S", 0.457, 0.6436, 0.9989], ["S", 0.4571, 0.6439, 0.107], ["Mo", 0.6233, 0.1436, 0.0532], ["S", 0.2893, 0.8103, 0.9991], ["S", 0.2902, 0.8108, 0.1071], ["Mo", 0.79, 0.4765, 0.0536], ["S", 0.4569, 0.1441, 0.9993], ["S", 0.4567, 0.1438, 0.107], ["Mo", 0.957, 0.8106, 0.0526], ["S", 0.6241, 0.4769, 0.9995], ["S", 0.6235, 0.4772, 0.107], ["Mo", 0.9563, 0.3097, 0.0532], ["S", 0.6233, 0.977, 0.9991], ["S", 0.623, 0.9763, 0.1069], ["O", 0.1469, 0.036, 0.446], ["B", 0.2013, 0.1183, 0.3046], ["B", 0.9298, 0.7372, 0.8834], ["O", 0.1419, 0.1923, 0.2892], ["B", 0.5892, 0.0782, 0.5083], ["B", 0.6357, 0.5214, 0.769], ["O", 0.1793, 0.5707, 0.6489], ["O", 0.9988, 0.8136, 0.7779], ["O", 0.7819, 0.4571, 0.4965], ["B", 0.0123, 0.2572, 0.5772], ["B", 0.4208, 0.8231, 0.3139], ["B", 0.5028, 0.5705, 0.6784], ["B", 0.8409, 0.5644, 0.8193], ["O", 0.9491, 0.2084, 0.707], ["B", 0.465, 0.5688, 0.806], ["B", 0.5924, 0.4781, 0.2126], ["O", 0.4155, 0.1286, 0.8797], ["O", 0.4583, 0.3666, 0.2051], ["B", 0.9206, 0.0762, 0.8195], ["O", 0.2839, 0.1269, 0.2046], ["B", 0.039, 0.9706, 0.4761], ["O", 0.2854, 0.2782, 0.4668], ["B", 0.5804, 0.6061, 0.4502], ["B", 0.5881, 0.7328, 0.3119], ["O", 0.692, 0.4474, 0.2262], ["O", 0.1325, 0.0148, 0.8251], ["B", 0.2587, 0.5652, 0.3249], ["B", 0.6995, 0.513, 0.5897], ["O", 0.4509, 0.9942, 0.5179], ["O", 0.2424, 0.1988, 0.8816], ["O", 0.6362, 0.6874, 0.6768], ["O", 0.9429, 0.1701, 0.6126], ["O", 0.0915, 0.6435, 0.5886], ["O", 0.4278, 0.4791, 0.8423], ["O", 0.7491, 0.0504, 0.662], ["O", 0.9028, 0.6159, 0.8612], ["O", 0.1531, 0.3449, 0.5813], ["B", 0.5824, 0.402, 0.6936], ["O", 0.8743, 0.3172, 0.4698], ["O", 0.737, 0.8573, 0.2132], ["O", 0.948, 0.0464, 0.2424], ["B", 0.0022, 0.8914, 0.5562], ["B", 0.7536, 0.698, 0.657], ["B", 0.99, 0.8771, 0.6382], ["O", 0.0553, 0.2964, 0.2373], ["O", 0.9585, 0.9177, 0.5972], ["O", 0.4779, 0.3612, 0.9006], ["O", 0.1681, 0.4187, 0.7078], ["B", 0.9623, 0.2883, 0.4938], ["O", 0.9379, 0.2655, 0.5404], ["B", 0.0219, 0.7782, 0.2264], ["O", 0.4164, 0.9424, 0.3238], ["B", 0.0189, 0.9363, 0.7974], ["B", 0.7068, 0.0378, 0.7844], ["B", 0.3505, 0.9057, 0.5471], ["B", 0.5619, 0.8088, 0.82], ["O", 0.1678, 0.4543, 0.2994], ["B", 0.3714, 0.1599, 0.3705], ["O", 0.6638, 0.7087, 0.2802], ["O", 0.3906, 0.5894, 0.6759], ["O", 0.537, 0.1366, 0.6107], ["B", 0.6935, 0.5089, 0.5049], ["O", 0.7037, 0.2662, 0.8736], ["B", 0.0474, 0.1799, 0.2561], ["B", 0.1865, 0.606, 0.6038], ["O", 0.6621, 0.7477, 0.4559], ["B", 0.1195, 0.4315, 0.2549], ["O", 0.6561, 0.3727, 0.5926], ["O", 0.3759, 0.1746, 0.417], ["B", 0.2221, 0.9349, 0.6782], ["B", 0.7814, 0.837, 0.4787], ["O", 0.1438, 0.5393, 0.2262], ["B", 0.7636, 0.328, 0.4878], ["O", 0.9539, 0.415, 0.7286], ["B", 0.8052, 0.0692, 0.6187], ["B", 0.7023, 0.7328, 0.8744], ["O", 0.6916, 0.5637, 0.5474], ["O", 0.5447, 0.8283, 0.3032], ["O", 0.7192, 0.5651, 0.8077], ["B", 0.9629, 0.5296, 0.75], ["O", 0.2719, 0.591, 0.5719], ["O", 0.9181, 0.9735, 0.791], ["O", 0.5091, 0.1863, 0.2299], ["B", 0.207, 0.3314, 0.4835], ["O", 0.1376, 0.8815, 0.2098], ["O", 0.6763, 0.0228, 0.5065], ["B", 0.1351, 0.1179, 0.8532], ["O", 0.9093, 0.6859, 0.241], ["B", 0.2116, 0.0123, 0.2314], ["B", 0.7595, 0.2479, 0.3015], ["O", 0.7631, 0.0848, 0.2199], ["B", 0.6773, 0.7284, 0.233], ["O", 0.7195, 0.9872, 0.5843], ["B", 0.2475, 0.5239, 0.6775], ["O", 0.9933, 0.7623, 0.5514], ["B", 0.5061, 0.4827, 0.8797], ["O", 0.7454, 0.5976, 0.6273], ["O", 0.0676, 0.2759, 0.4725], ["B", 0.4227, 0.0146, 0.625], ["O", 0.3111, 0.5387, 0.3645], ["O", 0.5241, 0.5438, 0.7677], ["O", 0.0379, 0.6595, 0.73], ["O", 0.2051, 0.0163, 0.2781], ["O", 0.6173, 0.6064, 0.8954], ["O", 0.2968, 0.7005, 0.3135], ["O", 0.0516, 0.8133, 0.907], ["O", 0.6584, 0.8116, 0.8507], ["B", 0.7237, 0.9648, 0.5381], ["O", 0.5975, 0.3016, 0.6716], ["O", 0.1278, 0.9154, 0.6439], ["O", 0.4876, 0.1731, 0.3478], ["O", 0.2741, 0.4489, 0.5113], ["O", 0.8849, 0.8054, 0.6696], ["O", 0.8445, 0.7945, 0.8799], ["O", 0.181, 0.9042, 0.723], ["O", 0.0604, 0.9924, 0.5228], ["O", 0.6185, 0.6124, 0.2054], ["O", 0.3641, 0.9046, 0.5945], ["O", 0.4622, 0.5537, 0.4237], ["O", 0.7153, 0.0706, 0.7391], ["B", 0.0711, 0.7917, 0.7437], ["O", 0.865, 0.3588, 0.2929], ["B", 0.5153, 0.0802, 0.3268], ["O", 0.8977, 0.5076, 0.7914], ["O", 0.6145, 0.5147, 0.47], ["O", 0.3613, 0.9995, 0.6673], ["B", 0.1036, 0.7387, 0.5561], ["B", 0.024, 0.35, 0.7141], ["B", 0.3781, 0.226, 0.8867], ["B", 0.2345, 0.4625, 0.5542], ["B", 0.8143, 0.996, 0.2253], ["O", 0.0248, 0.1442, 0.8511], ["B", 0.4442, 0.5885, 0.3802], ["B", 0.2667, 0.1626, 0.4436], ["O", 0.6344, 0.2139, 0.4966], ["O", 0.582, 0.9297, 0.8002], ["O", 0.7765, 0.8839, 0.5225], ["O", 0.221, 0.8157, 0.5295], ["B", 0.4212, 0.2295, 0.2131], ["O", 0.5601, 0.663, 0.3529], ["O", 0.4496, 0.6845, 0.8058], ["O", 0.4878, 0.4385, 0.6776], ["O", 0.2573, 0.1472, 0.3477], ["B", 0.5961, 0.272, 0.6259], ["O", 0.9085, 0.8802, 0.4584], ["O", 0.8183, 0.1101, 0.8146], ["O", 0.6623, 0.4592, 0.7328], ["B", 0.8079, 0.1139, 0.7033], ["O", 0.6493, 0.1257, 0.31], ["H", 0.6018, 0.2708, 0.2333], ["H", 0.6671, 0.038, 0.2094], ["H", 0.1133, 0.506, 0.1952], ["H", 0.7827, 0.5289, 0.2353], ["H", 0.758, 0.2261, 0.8615], ["H", 0.7522, 0.3161, 0.9012], ["H", 0.5177, 0.1692, 0.8803], ["H", 0.1149, 0.7775, 0.9036]]}, "definitions": "The barrier for holes is the channel's valence edge less the insulator's, and that for electrons is the insulator's conduction edge less the channel's. By our own rule, the glass's valence edge passes over one filled level for every 20 anions, which in oxides usually puts it 0.2 to 0.7 eV under the highest, and with nitrogen can put it further. Its conduction edge passes over up to as many empty levels that are spread over fewer than ten atoms.", "notes_on_the_results": {"caveats": ["The barriers rest on the dipoles of the film's faces, which the potential and the assumed amount of hydrogen set, and the standard errors leave that out. The potential feels no long-range field, and nothing keeps a film unpolarised. So a stack's barriers are for the film's middle, between faces whose own can differ by up to 1 eV in the stacks that count. An insulator that is grown on a sheet may meet it quite differently, and its screening of the sheet's gap isn't included."]}, "run_times": ["r²SCAN and HSE06 on the channel in our DFT code, 2 runs (3 to 12 atoms): 8 to 30 s each on 16 vCPUs (AMD EPYC, Intel Xeon).", "melt, quench and vibrations of the glass with PET-MAD, 6 runs (130 atoms): 1,594 to 1,760 s each on 4 vCPUs (Intel Xeon).", "r²SCAN relaxation of the glass in our DFT code, 6 runs (130 atoms): 505 to 1,236 s each on 16 vCPUs (AMD EPYC, Intel Xeon).", "levels of the glass in our DFT code, once with HSE06 and twice with dielectric-dependent PBE0, 6 runs (130 atoms): 222 to 370 s each on 16 vCPUs (AMD EPYC, Intel Xeon).", "melt and quench of the film with PET-MAD, 16 runs (157 atoms): 2,784 to 7,481 s each on 4 vCPUs (AMD EPYC).", "relaxation of the sheet on the film with PET-MAD and D3, 16 runs (193 atoms): 458 to 1,107 s each on 4 vCPUs (AMD EPYC, Intel Xeon).", "r²SCAN+rVV10 relaxation of the stack in our DFT code, 16 runs (193 atoms): 52 to 157 s each on 16 vCPUs (AMD EPYC, Intel Xeon)."]}